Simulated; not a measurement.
{"formula": "Ni6InAs", "space_group": "P4/mmm", "property": "plasma frequency and Fermi velocity", "method": {"name": "r²SCAN", "program": "The DFT code and BoltzTraP2 26.3.1", "known_error": "In our tests on 28 metals, its plasma frequencies missed the measured ones by 13% in the median and were mostly too high, most of all in the magnets Fe and FeSn, at 1.7 and 2.6 times the measured."}, "notes": ["BoltzTraP2 interpolated the bands from 500 irreducible k-points. The sums over the Fermi surface are at 300 K, without spin–orbit coupling. The plasma frequency is Drude's, unscreened. All electrons are taken to have one mean free path λ, which isn't calculated. Correlations that make electrons heavier are left out.", "These are the figures of the magnetic order that is given, and can change much with that order."], "caution": "The crystal's structure or ground state is in some doubt; see the notes after the results.", "structure": {"cell": {"a": 3.625, "c": 7.216}, "sites": [["Ni", "1a", 0, 0, 0], ["Ni", "1b", 0, 0, 0.5], ["Ni", "4i", 0, 0.5, 0.2662], ["In", "1c", 0.5, 0.5, 0], ["As", "1d", 0.5, 0.5, 0.5]], "relaxed_in": "r²SCAN", "starting_structure": "a calculated one from the Alexandria database"}, "values": {"plasma_frequency_eV": 2.38, "rms_fermi_velocity_1e5_m_per_s": 2.12, "resistivity_times_mean_free_path_1e-16_ohm_m2": 22.1, "spin_polarisation_of_current_percent": 3}, "ground_state": {"method": "r²SCAN", "program": "dft", "energy_above_hull_meV_per_atom": 46, "magnetic_order": "ferromagnetic", "kind_of_order_is_decided_in_this_method": false}, "notes_on_the_results": {"notes": ["The resistivity times λ is 22.9 × 10⁻¹⁶ Ω m² in the ab plane and 20.7 along c, with a harmonic mean of 22.1.", "The mean plasma frequency is 1.71 eV for the majority spin and 1.65 eV for the minority spin, which add in squares. In these sums the two spins have 0.15 and 0.42 states per eV and atom, with root-mean-square velocities of 3.00 and 1.72 × 10⁵ m/s. With one relaxation time, the current's spin polarisation is 3%, in favour of the majority spin.", "The remaining notes are on the crystal's structure and ground state.", "The magnetic order is undecided, since the lowest states are too close to rank with confidence. DFT often gives a metal weak moments that the real one lacks, so this one's may not be real."]}, "run_times": {"this_property": ["r²SCAN single point with band energies, 5 runs (8 atoms, 968 k-points, spin-polarised): from 16 s (bands at 90 k-points) to 25 s (bands at 320 k-points) on 16 vCPUs (AMD EPYC), summing to 1.7 min.", "BoltzTraP2, band interpolation and Boltzmann transport, 3 runs (8 atoms, 14 bands): from 6 s (90 irreducible k-points) to 9 s (500 irreducible k-points) on 4 vCPUs (Intel Xeon), summing to 23 s.", "Together these used 29 vCPU-minutes."]}}